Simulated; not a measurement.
{"formula": "K2SnO3", "space_group": "Pnma", "property": "dielectric response", "method": {"name": "r²SCAN perturbation theory, at 0 K", "program": "dft", "known_error": "In our tests against measurements, in r²SCAN, electronic permittivities of main-group and closed-shell compounds were typically 4% too high (65 crystals), and static ones under 20 were 4% off (85, mostly measured at room temperature)."}, "notes": ["The indices and the reflectance, at normal incidence, hold well below the gap and above the vibrations, and the polarisability is by Clausius and Mossotti's relation. A single permittivity is a mean over directions, and the single index and the reflectance follow from the mean electronic permittivity. The principal indices are listed lowest first, and the birefringence is their spread.", "Tensors have x along a and y in the plane of a and b, and a Born tensor is that of the atom at its site's listed position, with a row for each direction of the field. An element's sites are numbered in the structure's order.", "The listed frequencies are harmonic, at Γ and transverse, with each degenerate set given once. Stability away from Γ wasn't calculated.", "The values leave out spin–orbit coupling.", "The remaining notes are on the crystal's structure and ground state.", "The gap in r²SCAN is typically 20 to 30% too narrow, by our tests."], "values": {"static_permittivity": 7.97, "electronic_permittivity": 2.94, "ionic_permittivity": 5.03, "refractive_index": 1.71, "principal_refractive_indices": [1.665, 1.686, 1.789], "birefringence": 0.124, "reflectance_below_the_gap": 0.069, "electronic_polarisability_Å3_per_formula_unit": 9.81, "static_permittivity_tensor": [[10.1, 0, 0], [0, 6.73, 0], [0, 0, 7.08]], "electronic_permittivity_tensor": [[3.2, 0, 0], [0, 2.77, 0], [0, 0, 2.84]], "born_charges_e": [{"site": "K", "mean": 1.18, "tensor": [[1.1, -0.04, -0.03], [-0.04, 1.25, -0.1], [0.07, -0.03, 1.19]]}, {"site": "Sn", "mean": 3.11, "tensor": [[4.16, 0, 0.16], [0, 2.41, 0], [-0.06, 0, 2.74]]}, {"site": "O1", "mean": -1.75, "tensor": [[-1.59, 0, -0.03], [0, -1.43, 0], [0.1, 0, -2.23]]}, {"site": "O2", "mean": -1.85, "tensor": [[-2.38, -0.02, 0.43], [-0.03, -1.74, -0.07], [0.32, -0.07, -1.44]]}], "infrared_active_frequencies_cm-1": [58, 93, 97, 112, 124, 131, 137, 144, 162, 165, 191, 195, 216, 240, 255, 292, 318, 387, 454, 494, 550, 583, 590, 669, 696], "permittivity_that_each_adds": [0.05, 0.0, 0.31, 0.48, 0.37, 0.29, 0.12, 0.28, 0.29, 0.63, 0.0, 0.01, 0.04, 0.23, 0.66, 0.03, 0.21, 0.0, 0.54, 0.27, 0.01, 0.0, 0.07, 0.09, 0.0], "other_optical_frequencies_cm-1": [57, 58, 62, 65, 86, 95, 100, 102, 106, 108, 114, 122, 124, 138, 139, 142, 142, 145, 149, 156, 158, 167, 178, 185, 193, 215, 246, 258, 261, 264, 297, 334, 387, 402, 411, 454, 546, 548, 548, 552, 571, 587, 670, 690], "highest_polar_longitudinal_frequency_cm-1": 713}, "structure": {"cell": {"a": 5.756, "b": 10.344, "c": 7.035}, "sites": [["K", "8d", 0.2334, 0.0879, 0.1135], ["Sn", "4c", 0.2683, 0.25, 0.6602], ["O", "4c", 0.3401, 0.25, 0.392], ["O", "8d", 0.0075, 0.1207, 0.7262]], "relaxed_in": "r²SCAN", "starting_structure": "a measured one from the Crystallography Open Database"}, "ground_state": {"method": "r²SCAN", "program": "dft", "energy_above_hull_meV_per_atom": 0, "magnetic_order": "none"}, "notes_on_the_results": {"notes": ["Of the 5.03 that the ions add to the mean permittivity, 0.66 comes from the vibration at 255 cm⁻¹ (kinetic energy 87% O and 13% Sn), 0.63 from that at 165 cm⁻¹ (75% K, 14% Sn and 11% O) and 0.54 from that at 454 cm⁻¹ (87% O and 13% Sn). The lowest vibration that adds 0.1 or more is at 97 cm⁻¹ (52% K, 26% O and 23% Sn), and adds 0.31. The polar vibrations' mean frequency, weighted by what each adds and taken over inverse squares, is 162 cm⁻¹. That leaves out those under 97 cm⁻¹, which together add only 0.06.", "The lowest optical vibration's kinetic energy is 72% Sn and 23% O, and the highest one's 90% O.", "The structure's symmetry forbids piezoelectricity."]}, "run_times": {"this_property": ["r²SCAN DFPT Γ-point phonons, permittivity and Born charges with their ground state (24 atoms, 36 k-points, further k-points of its own for the field's response): 80 s on 16 vCPUs (AMD EPYC)."]}}